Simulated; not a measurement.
{"formula": "PbCd3(CO3)4", "space_group": "R32", "property": "refractive index and optical absorption", "method": {"name": "r²SCAN with spin–orbit coupling, by independent particles, with the shift that would give HSE06's gap without the coupling, and without excitons, local fields or phonons", "program": "dft", "known_error": "In our tests it missed 15 measured gaps of compounds of Tl, Pb or Bi by 0.4 eV on average, mostly too low, and eight refractive indices were 4% too high."}, "notes": ["Each transition is smeared by 0.1 eV, which limits how well an onset is placed.", "Local fields, which are strong in a molecule or a molecular ion, would lower the index most along its bonds, and can halve the birefringence, though they hardly changed a carbonate's.", "The remaining notes are on the crystal's structure and ground state.", "The gap in r²SCAN is typically 20 to 30% too narrow, by our tests.", "With spin–orbit coupling a gap in r²SCAN is usually too narrow, so it needn't be nearer the real one than the gap without."], "structure": {"cell": {"a": 10.088, "c": 8.502}, "sites": [["Pb", "3a", 0, 0, 0], ["Cd", "9d", 0.5307, 0, 0], ["C", "3b", 0, 0, 0.5], ["C", "9e", 0.4669, 0, 0.5], ["O", "9e", 0.5946, 0, 0.5], ["O", "9e", 0.8724, 0, 0.5], ["O", "18f", 0.0075, 0.2058, 0.8208]], "relaxed_in": "r²SCAN", "starting_structure": "a calculated one from the Alexandria database"}, "values": {"refractive_index_at_long_wavelengths": 1.79, "electronic_permittivity": 3.22, "refractive_index_at_589_nm": 1.82, "refractive_index_at_589_nm_by_polarisation": {"across c": 1.89, "along c": 1.69}, "birefringence_at_long_wavelengths": 0.187, "birefringence_at_589_nm": 0.201, "abbe_number": 38, "onset_of_direct_absorption_at_1_per_μm_eV": 4.95, "onset_above_band_gap_eV": 0.03, "onset_of_direct_absorption_at_10_per_μm_eV": 5.26, "direct_absorption_at_589_nm_per_μm": 0, "efficiency_of_an_ideal_solar_cell_0.5_μm_thick_by_direct_absorption_percent": 0.0}, "ground_state": {"method": "r²SCAN", "program": "dft", "energy_above_hull_meV_per_atom": 23, "magnetic_order": "none"}, "notes_on_the_results": {"notes": ["Every transition is moved up by 1.07 eV, which without the coupling would make the least direct gap 5.63 eV, as in HSE06. The coupling narrows r²SCAN's least direct gap by 0.72 eV, to 3.85 eV, which the shift makes 4.91 eV. The band gap is taken as 4.91 eV too, since the change in r²SCAN's would leave the one in HSE06 at 5.05 eV, above that direct gap.", "The polarisations' onsets lie close together: their spread, from where one reaches 1 per μm to where all do, is 0.01 eV.", "Up to 12 eV, the mean ε₂, smoothed by 0.1 eV, has peaks of 1.6 at 5.4 eV, 3.5 at 7.4 eV and 3.6 at 8.8 eV.", "Without the coupling, by the same functional and shift, absorption would reach 1 per μm at 5.63 eV, which is 0.38 eV above its band gap of 5.25 eV; the index at 589 nm would be 1.81; the Abbe number would be 41.1; a film's efficiency would be 0.0%."]}, "run_times": {"this_property": ["r²SCAN single point (20 atoms, 54 k-points): 21 s on 4 vCPUs (Intel Xeon).", "HSE06 single point with band energies (20 atoms, 3×3×3 k-mesh, bands at 5 k-points): 25 s on 16 vCPUs (Intel Xeon).", "r²SCAN+SOC single point with band energies (20 atoms, 54 k-points, with a search for the band edges over many further k-points): 12 s on 16 vCPUs (AMD EPYC).", "r²SCAN+SOC single point with independent-particle optics (20 atoms, 4×4×4 k-mesh, 16×16×16 k-mesh for the optics, 274 bands): 18 min on 16 vCPUs (Intel Xeon).", "r²SCAN single point with independent-particle optics (20 atoms, 4×4×4 k-mesh, 16×16×16 k-mesh for the optics, 137 bands): 2.6 min on 16 vCPUs (AMD EPYC).", "r²SCAN single point with independent-particle optics (20 atoms, 80 k-points, 137 bands, k·p interpolation between the k-points): 66 s on 4 vCPUs (Intel Xeon).", "Together these used 5.6 vCPU-hours."]}}